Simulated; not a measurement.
{"property": "XPS core-level shifts at a defect", "host": "zinc-blende BAs", "formula": "BAs", "space_group": "F-43m", "defect": "Si on a site of As next to an interstitial H", "symbol": "Si_As–H_i(0)", "charge": 0, "series": ["Core-level shifts of Si in zinc-blende BAs", "Core-level shifts of the host's atoms around a guest on a site of As next to an interstitial H in zinc-blende BAs"], "method": "Every value is calculated by DFT, and not measured, in the plane-wave PAW program VASP 6.6.1. The cell has 216 sites, on a lattice from r²SCAN in our DFT code, with one mean-value k-point, a cutoff of 320 eV and the PAW files As_GW, B_GW, H and Si_GW. The start is the lowest state of this charge in an earlier search of many sites, shapes and spins, in r²SCAN and HSE06. Its relaxation is in the meta-GGA r²SCAN, as a closed shell. That state's bonds, charges and core levels are used to choose at most three atoms, within 5.5 Å of the defect. On that structure, r²SCAN, the screened hybrid HSE06 and the GGA PBEsol give each one's binding energy as the difference of two total energies (ΔSCF), without and with a whole core hole. Its electron leaves the cell, the valence electrons relax, and the atoms and the other core electrons are held. The hole has no spin, and there is no spin–orbit coupling. Such an energy holds a constant of the PAW file, so only its shift is given, from a reference in the same supercell. Our own code aligns each cell with the perfect one by its far atoms' core levels, and takes out the potential of a charged defect's images, as Kumagai and Oba's point charges (Phys. Rev. B 89, 195205) in the crystal's calculated static permittivity. The warm-ups start from neutral atoms' density, which in a charged cell draws a harmless warning from VASP's mixer (BRMIX).", "definitions": "A positive shift is to a higher binding energy. It's that between two peaks of one sample, with one Fermi level, in the limit of few defects. A defect that moves the Fermi level also moves all the peaks together, which isn't counted. A charged defect's own potential is counted, with no screening by free carriers or by a nearby defect of the other sign. The initial-state part is from the Kohn–Sham core level in the ground state, and the screening part is the rest, which is negative where the electrons screen the hole better than at the reference. The final state is the one that an SCF with a closed shell reached, and there are no satellites, widths or intensities. Few atoms lie beside a dilute defect, so a shift doesn't show that its peak could be seen. A small v is a vacancy.", "lab_check": "This method missed its lab check, whose mark was a mean miss of 25%. On 36 shifts of a host's atom with one or two known bonds changed, r²SCAN's mean miss was 0.63 eV, or 56% of the measured shifts' mean size (59% in HSE06 and 52% in PBEsol). Of the 34 that were measured at 0.3 eV or more, it gave 33 the right sign and 1 almost no shift, but it gave the smaller shift of Si–H in silicon the wrong sign. All are lines of O, C, Si, Ge or As, so no metal's line was checked, and none was measured at a lone defect in a bulk crystal. They are of the same bond at a surface, at an interface or in a film, where its strain, screening and charge differ. Our shift was too large in 13 of the 14 where our defect was charged (mostly O–H), and too small in 15 of the 22 where it was neutral. On 6 shifts between two forms of a guest, mostly in heavily doped or implanted samples, r²SCAN's mean miss was 2.55 eV (89%), with every sign right. Most of that miss is from two shifts in SiO₂ between forms of opposite charge, which it made about 2.5 times too large.", "known_error": "In our tests in r²SCAN, a cell about twice as large moved 35 shifts at 16 charged defects by a mean 0.02 eV (1.5% of their mean size) and at most 0.08, and 12 shifts at 6 neutral ones by a mean 0.04 eV (6%) and at most 0.15, at a deep defect in silicon. A cutoff of 600 eV with harder PAW files for the light elements moved 20 shifts by a mean 0.01 eV (0.7%). Like atoms' core levels in the perfect cells differ by up to 0.04 eV, and mostly by under 0.01, so a shift of under 0.1 eV means little. Searching 61 defects again, with three times the random moves, found a lower state at 7 of their 183 stable charges (4%).", "notes": ["H has no core level.", "With one k-point, atoms that should be alike beside a deep defect in silicon can differ in their places and shifts, and the most shifted of them is the one given. This host has shown the same error.", "In our tests on a few gas molecules, the frozen core of this PAW file for Si made Si 2p shifts about 10% larger than all-electron ΔSCF's in PySCF with bonds to F or Cl, and about 20% with bonds to O.", "In our test on one pair of gas molecules, the frozen core of this PAW file for B made the B 1s shift 7% larger than all-electron ΔSCF's in PySCF.", "This PAW file for As freezes the shallow 3d shell that holds the hole, which can put its shifts off, above all beside O or F. "], "lines": [{"line": "Si 2p", "atom": "Si1", "which": "the defect's own Si", "neighbours_in_r²SCAN": "1 H at 1.58 Å and 3 B at 1.98 to 2.00 Å", "against": "the line of Si_B(+1) in the same crystal", "shift_eV": {"r²SCAN": -0.99, "HSE06": -0.95, "PBEsol": -0.96}, "agreement_between_methods": "The three methods agree on the sign. They span 0.04 eV, or 4% of their mean size.", "parts_in_r²SCAN_eV": {"initial_state": -1.33, "screening": 0.34}, "alignment_and_images_included_in_r²SCAN_eV": -0.33, "reference_sites_in_r²SCAN": [{"neighbours": "4 As at 2.28 Å"}]}, {"line": "B 1s", "atom": "B6", "which": "the B whose bonds the defect changes most, or one of several such, which is on or near a site of its own, 2.0 Å from the nearest part of the defect", "neighbours_in_r²SCAN": "1 Si at 2.00 Å and 3 As at 2.06 to 2.08 Å", "against": "the line of B in the perfect crystal", "shift_eV": {"r²SCAN": -0.55, "HSE06": -0.55, "PBEsol": -0.51}, "agreement_between_methods": "The three methods agree on the sign. They span 0.04 eV, or 7% of their mean size.", "parts_in_r²SCAN_eV": {"initial_state": -0.61, "screening": 0.06}, "alignment_and_images_included_in_r²SCAN_eV": 0.01, "reference_sites_in_r²SCAN": [{"neighbours": "4 As at 2.07 Å"}]}, {"line": "As 3d", "atom": "As9", "which": "of the As at and around the defect, the one with the largest initial-state shift, which is on or near a site of its own, 2.9 Å from the nearest part of the defect", "neighbours_in_r²SCAN": "4 B at 2.04 to 2.07 Å", "against": "the line of As in the perfect crystal", "shift_eV": {"r²SCAN": 0.14, "HSE06": 0.14, "PBEsol": 0.12}, "agreement_between_methods": "The three methods agree on the sign. They span 0.02 eV, or 15% of their mean size.", "parts_in_r²SCAN_eV": {"initial_state": 0.12, "screening": 0.02}, "alignment_and_images_included_in_r²SCAN_eV": 0.01, "reference_sites_in_r²SCAN": [{"neighbours": "4 B at 2.07 Å"}]}], "structure_in_r²SCAN": {"shape": "One Si lies 0.37 Å from a 4-fold site of As, with 1 H at 1.58 Å and 3 B at 1.98 to 2.00 Å. One H lies between the sites, with 1 B at 1.22 Å. Those two atoms are 1.58 Å apart.", "largest_force_eV_per_Å": 0.02, "triplet_above_the_closed_shell_at_this_structure_and_k_point_eV": 1.76, "nearest_and_most_shifted_atoms": {"columns": "atom, x, y and z (Å from the defect's middle), and initial-state shift (eV; As 3d, B 1s and Si 2p) from its own site in the perfect crystal, or for one of the defect's own atoms from its reference", "rows": ["Si1 0.366 0.610 0.340 -1.33", "H2 -0.366 -0.610 -0.340 –", "B3 -1.167 -0.971 -1.190 +0.07", "B4 1.370 1.595 -1.058 -0.59", "B5 -1.030 1.598 1.346 -0.60", "B6 1.386 -0.779 1.360 -0.61", "As7 -2.291 -2.068 0.125 +0.04", "As8 0.151 -2.064 -2.309 +0.04", "As9 -2.244 0.389 -2.266 +0.12", "As10 2.572 2.794 0.140 +0.02", "As11 0.164 2.795 2.550 +0.02", "As12 2.585 0.388 2.562 -0.03", "B13 -1.036 -3.205 1.325 +0.06", "B14 1.350 -3.205 -1.059 +0.05", "As15 0.165 -1.993 2.521 -0.02", "As16 2.545 -1.994 0.141 -0.02", "B17 -3.430 -0.816 1.325 +0.06", "B18 -3.434 -0.820 -3.458 +0.07"]}, "references": {"Si_B(+1)": "One Si lies on a 4-fold site of B, with 4 As at 2.28 Å."}, "primitive_cell_Å": ["2.3922 -2.3922 0.0000", "-2.3922 0.0000 -2.3922", "2.3922 2.3922 0.0000"], "supercell_matrix": [[-3, 0, 3], [-3, 0, -3], [-3, -6, -3]], "nearest_image_Å": 14.4}, "run_times": ["r²SCAN relaxation in VASP, with core levels and a triplet's single point, 2 runs (216 to 217 atoms): 427 to 579 s each on 16 vCPUs (AMD EPYC).", "r²SCAN relaxation of the perfect cell in VASP, with core levels (216 atoms): 388 s on 16 vCPUs (AMD EPYC).", "r²SCAN single point in VASP, and its Bader charges in critic2 (216 atoms): 219 s on 16 vCPUs (Intel Xeon).", "r²SCAN single points without a core hole and with each, in VASP, from a semilocal warm-up, 4 runs (216 to 217 atoms): 342 to 782 s each on 16 vCPUs (AMD EPYC, Intel Xeon).", "HSE06 single point without a core hole, in VASP, from a semilocal warm-up, 3 runs (216 to 217 atoms): 762 to 885 s each on 16 vCPUs (AMD EPYC, Intel Xeon).", "HSE06 single point with a core hole, in VASP, from a semilocal warm-up, 6 runs (216 to 217 atoms): 546 to 1,472 s each on 16 vCPUs (AMD EPYC, Intel Xeon).", "PBEsol single points without a core hole and with each, in VASP, from a semilocal warm-up, 4 runs (216 to 217 atoms): 157 to 335 s each on 16 vCPUs (AMD EPYC, Intel Xeon).", "PBEsol single point without a core hole, in VASP, from a semilocal warm-up (216 atoms): 89 s on 16 vCPUs (AMD EPYC)."]}